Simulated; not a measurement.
{"formula": "Ag2In2GeSe6", "space_group": "Cc", "property": "band gap under pressure", "method": {"name": "r²SCAN+rVV10, from cells of slightly less and more volume with the shape and atoms relaxed, at 0 K", "program": "dft", "known_error": "In our tests of r²SCAN on nine mostly stiff crystals without moments, the gap's dE/d ln V was on average 1.0 eV from the measured one and its dE/dP 7 meV per GPa, though a soft crystal's error per GPa can be many times that."}, "notes": ["The remaining notes are on the crystal's structure and ground state.", "r²SCAN+rVV10 puts Cu's and Ag's filled d levels too high, so such a compound's gap is typically 0.6 to 1.1 eV too narrow, and can close."], "caution": "Some of these results are doubtful; see the notes after them.", "structure": {"cell": {"a": 12.758, "b": 7.512, "c": 12.707, "beta": 109.69}, "sites": [["Ag", "4a", 0, 0.0906, 0], ["Ag", "4a", 0.2044, 0.2883, 0.6659], ["In", "4a", 0.0231, 0.4051, 0.3102], ["In", "4a", 0.3406, 0.0632, 0.0084], ["Ge", "4a", 0.2747, 0.2364, 0.2502], ["Se", "4a", 0.0135, 0.2612, 0.4942], ["Se", "4a", 0.1953, 0.0082, 0.8072], ["Se", "4a", 0.1967, 0.2666, 0.0567], ["Se", "4a", 0.2305, 0.4863, 0.3374], ["Se", "4a", 0.3941, 0.2347, 0.6217], ["Se", "4a", 0.4674, 0.2455, 0.2949]], "relaxed_in": "r²SCAN+rVV10", "starting_structure": "a measured one from the Crystallography Open Database"}, "values": {"gap_slope_with_pressure_meV_per_GPa": null, "gap_slope_with_log_volume_eV": null, "least_direct_gap_slope_with_log_volume_eV": null, "hydrostatic_bulk_modulus_GPa": 34.6}, "ground_state": {"method": "r²SCAN+rVV10", "program": "dft", "energy_above_hull_meV_per_atom": 7, "band_gap_eV": 0.77, "magnetic_order": "none"}, "notes_on_the_results": {"notes": ["With 2% less and more volume (steps of 0.02 in ln V), and the shape and atoms relaxed, the pressure changes by +0.73 and −0.66 GPa, which is a bulk modulus of 34.6 GPa. Each 1% of volume changes a by 0.32%, b by 0.33% and c by 0.30%, and the angles too.", "The r²SCAN+rVV10 gap changes by −7 meV when squeezed and by +18 meV when stretched. Those make no single slope. The squeezed side alone gives a dE/d ln V of 0.34 eV and the stretched side 0.91, and neither counts as a result.", "The least direct gap changes by −7 meV when squeezed and by +18 meV when stretched. Those make no single slope. The squeezed side alone gives a dE/d ln V of 0.34 eV and the stretched side 0.91, and neither counts as a result."]}, "run_times": {"this_property": ["r²SCAN+rVV10 relaxation in a fixed cell, 7 runs (22 atoms, 75 k-points): from 57 s (3 steps) to 2.1 min (5 steps) on 16 vCPUs (AMD EPYC), summing to 11 min.", "r²SCAN+rVV10 single point with band energies, 3 runs (22 atoms, bands at 14 k-points): from 22 s (50 k-points) to 25 s (48 k-points) on 16 vCPUs (AMD EPYC), summing to 69 s.", "Together these used 3.2 vCPU-hours."]}}